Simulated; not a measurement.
{"formula": "Li4ZnSeO6", "space_group": "C2", "property": "refractive index and optical absorption", "method": {"name": "r²SCAN by independent particles, moved to HSE06's gap, without excitons, local fields, phonons or spin–orbit coupling", "program": "dft", "known_error": "In our tests on 54 crystals with direct gaps over 1.2 eV, it missed the refractive index measured below the gap by 3% on average, while Abbe numbers were about a quarter too high, and absorption near the edge was often only half the measured."}, "notes": ["The remaining notes are on the crystal's structure and ground state.", "The gap in r²SCAN is typically 20 to 30% too narrow, by our tests."], "values": {"refractive_index_at_long_wavelengths": 1.81, "electronic_permittivity": 3.28, "refractive_index_at_589_nm": 1.84, "refractive_index_at_589_nm_by_polarisation": {"perpendicular to the ab plane": 1.82, "along a": 1.84, "along b": 1.84}, "birefringence_at_long_wavelengths": 0.023, "birefringence_at_589_nm": 0.024, "abbe_number": 49, "onset_of_direct_absorption_at_1_per_μm_eV": 5.03, "onset_above_band_gap_eV": 0.83, "onset_of_direct_absorption_at_10_per_μm_eV": 5.45, "direct_absorption_at_589_nm_per_μm": 0, "efficiency_of_an_ideal_solar_cell_0.5_μm_thick_by_direct_absorption_percent": 0.0}, "structure": {"cell": {"a": 5.08, "b": 8.76, "c": 5.024, "beta": 110.42}, "sites": [["Li", "2a", 0, 0, 0], ["Li", "2a", 0, 0.3151, 0], ["Li", "2a", 0, 0.6649, 0], ["Li", "2b", 0, 0.8277, 0.5], ["Zn", "2b", 0, 0.4929, 0.5], ["Se", "2b", 0, 0.1599, 0.5], ["O", "4c", 0.2192, 0.1596, 0.2844], ["O", "4c", 0.2184, 0.3075, 0.729], ["O", "4c", 0.2225, 0.0152, 0.7289]], "relaxed_in": "r²SCAN", "starting_structure": "a calculated one from the Open Quantum Materials Database"}, "ground_state": {"method": "r²SCAN", "program": "dft", "energy_above_hull_meV_per_atom": 22, "magnetic_order": "none"}, "notes_on_the_results": {"notes": ["Every transition is moved up by 1.37 eV, which makes the least direct gap 4.38 eV, as in HSE06. The band gap in HSE06 is 4.20 eV, and without phonons nothing is absorbed between the two.", "The transition across r²SCAN's least direct gap, at Γ, is weak: its Kane energy 2|p|²/m is 0.03 eV, as a mean over polarisations. The first transition at that point whose mean Kane energy is 1 eV or more lies 0.93 eV higher.", "Direct absorption that is under 1 per μm, but can still matter in a thick piece, begins at the least direct gap of 4.38 eV.", "Some polarisation reaches 1 per μm at 4.94 eV, and at 5.05 eV all of them do, a spread of 0.12 eV. The first polarisation lies at 13° from a and the last at 8° from c, 64° apart.", "Up to 11 eV, the mean ε₂, smoothed by 0.1 eV, has a peak of 1.2 at 6.2 eV.", "The onsets share the error of HSE06's gap. In our tests on crystals other than halides to which it gave 4 to 6 eV, HSE06 missed 14 measured band gaps by 0.4 eV on average, nearly always too narrow, and 28 edges of absorption by as much, either way."]}, "run_times": {"this_property": ["HSE06 single point with band energies (12 atoms, 100 k-points, bands at 6 k-points): 24 s on 16 vCPUs (Intel Xeon).", "r²SCAN single point with independent-particle optics (12 atoms, 180 k-points, 66 bands, k·p interpolation between the k-points): 50 s on 4 vCPUs (Intel Xeon).", "r²SCAN single point with independent-particle optics (12 atoms, 180 k-points, 1 k-point for the optics, 17 empty bands): 21 s on 4 vCPUs (Intel Xeon).", "Together these used 11 vCPU-minutes."]}}